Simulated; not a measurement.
{"series": "Pt adatoms on Pt(111), under strain", "what_changes": "the biaxial strain", "about": "These values are gathered from the members' own records, and the series may have further members that aren't given here. A pair of members is compared in the methods that have both. The methods disagree on it if two put it in opposite orders, each by more than any stated margin, and it's otherwise too close to tell if one is within that margin. Signs are counted likewise. A percentage is null where the mean size is within the margin. Agreement between methods doesn't show that they're right.", "quantities": [{"quantity": "barrier for hopping, in the easiest direction, in eV", "methods_and_checks": [{"for": ["3% of biaxial compression", "1.5% of biaxial compression", "1.5% of biaxial tension", "3% of biaxial tension"], "about": "Plane-wave PAW in the DFT code. Sites and paths were searched on a learned potential that was corrected to each member's first method, and were converged in every semilocal one, while any hybrid's values are single points. A barrier for hopping is the highest saddle on the lowest route that was found from the adatom's lowest site to a copy of it, less that site's energy. On flat faces, mostly of metals, r²SCAN+rVV10's barriers have a median error of 26% against 87 measurements, which misses our mark of 20%. No strained, capped, alloyed or partly covered metal was among them."}, {"for": ["no strain"], "about": "Plane-wave PAW in the DFT code. Sites and paths were searched on a learned potential that was corrected to each member's first method, and were converged in every semilocal one, while any hybrid's values are single points. A barrier for hopping is the highest saddle on the lowest route that was found from the adatom's lowest site to a copy of it, less that site's energy. On flat faces, mostly of metals, r²SCAN+rVV10's barriers have a median error of 26% against 87 measurements, which misses our mark of 20%."}], "members": [{"member": "3% of biaxial compression", "note": "Its own record lists a doubt.", "r²SCAN+rVV10": 0.287, "PBEsol": 0.266, "RPBE": 0.253}, {"member": "1.5% of biaxial compression", "note": "Its own record lists a doubt.", "r²SCAN+rVV10": 0.342, "PBEsol": 0.313, "RPBE": 0.292}, {"member": "no strain", "note": "Its own record lists a doubt.", "r²SCAN+rVV10": 0.375, "PBEsol": 0.335, "RPBE": 0.316}, {"member": "1.5% of biaxial tension", "note": "Its own record lists a doubt.", "PBEsol": 0.359, "r²SCAN+rVV10": 0.422, "RPBE": 0.351}, {"member": "3% of biaxial tension", "note": "Its own record lists a doubt.", "PBEsol": 0.428, "r²SCAN+rVV10": 0.492, "RPBE": 0.413}], "agreement": {"margin": 0.02, "all methods": {"on_each_member's_sign": {"agree": 5, "disagree": 0}, "on_each_pair's_order": {"agree": 10, "disagree": 0}}, "PBEsol against r²SCAN+rVV10": {"on_each_member's_sign": {"agree": 5, "disagree": 0}, "on_each_pair's_order": {"agree": 10, "disagree": 0}, "mean_difference": -0.0434, "mean_absolute_difference_as_percent_of_the_mean_size": 11.3, "mean_absolute_difference_in_changes_between_members_as_percent_of_their_mean_size": 24.5}, "RPBE against r²SCAN+rVV10": {"on_each_member's_sign": {"agree": 5, "disagree": 0}, "on_each_pair's_order": {"agree": 10, "disagree": 0}, "mean_difference": -0.0586, "mean_absolute_difference_as_percent_of_the_mean_size": 15.3, "mean_absolute_difference_in_changes_between_members_as_percent_of_their_mean_size": 22.7}}}, {"quantity": "adsorption energy, in eV", "methods_and_checks": ["Plane-wave PAW in the DFT code. Sites and paths were searched on a learned potential that was corrected to each member's first method, and were converged in every semilocal one, while any hybrid's values are single points. An adsorption energy is from the clean slab and the free atom, and is negative where the atom binds. Against 26 measured adsorption energies of metal atoms, nearly all on metals, r²SCAN+rVV10's median error is 26% (0.53 eV; always guessing the measured median gives 15%), and it binds too strongly in 21. That misses our mark of 10%."], "members": [{"member": "3% of biaxial compression", "note": "Its own record lists a doubt.", "r²SCAN+rVV10": -4.642, "PBEsol": -4.797, "RPBE": -3.676}, {"member": "1.5% of biaxial compression", "note": "Its own record lists a doubt.", "r²SCAN+rVV10": -4.718, "PBEsol": -4.877, "RPBE": -3.76}, {"member": "no strain", "note": "Its own record lists a doubt.", "r²SCAN+rVV10": -4.844, "PBEsol": -4.994, "RPBE": -3.876}, {"member": "1.5% of biaxial tension", "note": "Its own record lists a doubt.", "PBEsol": -5.162, "r²SCAN+rVV10": -4.975, "RPBE": -4.038}, {"member": "3% of biaxial tension", "note": "Its own record lists a doubt.", "PBEsol": -5.397, "r²SCAN+rVV10": -5.182, "RPBE": -4.233}], "agreement": {"margin": 0.02, "all methods": {"on_each_member's_sign": {"agree": 5, "disagree": 0}, "on_each_pair's_order": {"agree": 10, "disagree": 0}}, "PBEsol against r²SCAN+rVV10": {"on_each_member's_sign": {"agree": 5, "disagree": 0}, "on_each_pair's_order": {"agree": 10, "disagree": 0}, "mean_difference": -0.173, "mean_absolute_difference_as_percent_of_the_mean_size": 3.6, "mean_absolute_difference_in_changes_between_members_as_percent_of_their_mean_size": 12.1}, "RPBE against r²SCAN+rVV10": {"on_each_member's_sign": {"agree": 5, "disagree": 0}, "on_each_pair's_order": {"agree": 10, "disagree": 0}, "mean_difference": 0.956, "mean_absolute_difference_as_percent_of_the_mean_size": 19.6, "mean_absolute_difference_in_changes_between_members_as_percent_of_their_mean_size": 5.9}}}]}